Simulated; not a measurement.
{"formula": "RbTbCdTe3", "space_group": "Cmcm", "property": "electronic permittivity and Born charges", "method": {"name": "HSE06 perturbation theory, with the ions held, on the structure from r²SCAN+rVV10", "program": "our DFT code", "known_error": "In our tests of HSE06 on 19 crystals without moments, the electronic permittivity was typically 2% from the measured one, and at worst 35% too low, but no tested crystal had 4f in the core."}, "notes": ["The structure's stability wasn't tested in HSE06.", "The values leave out spin–orbit coupling.", "The remaining notes are on the crystal's structure and ground state.", "Tb is calculated as trivalent, with its 4f electrons held in the core, so their moment and levels are left out. Its PAW file is pslibrary's, regenerated with an added f projector that was set by agreement with VASP.", "The gap in r²SCAN+rVV10 is typically 20 to 30% too narrow, by our tests.", "With spin–orbit coupling a gap in r²SCAN+rVV10 is usually too narrow, so it needn't be nearer the real one than the gap without.", "The ground state's values with spin–orbit coupling are our DFT code's without it, plus the changes that VASP finds in r²SCAN, since our DFT code can't add it with our PAW files that hold 4f electrons in the core."], "caution": "Some of these results are doubtful; see the notes after them.", "structure": {"cell": {"a": 4.488, "b": 15.999, "c": 11.753}, "sites": [["Rb", "4c", 0, 0.2484, 0.25], ["Tb", "4a", 0, 0, 0], ["Cd", "4c", 0, 0.5389, 0.25], ["Te", "4c", 0, 0.9289, 0.25], ["Te", "8f", 0, 0.3695, 0.5484]], "relaxed_in": "r²SCAN+rVV10", "starting_structure": "a calculated one from the Open Quantum Materials Database"}, "values": {"electronic_permittivity": null, "refractive_index": null, "principal_refractive_indices": null, "birefringence": null, "reflectance_below_the_gap": null, "electronic_polarisability_Å3_per_formula_unit": null, "electronic_permittivity_tensor": null, "born_charges_e": null}, "ground_state": {"method": "r²SCAN+rVV10", "program": "our DFT code", "energy_above_hull_meV_per_atom": 0, "magnetic_order_without_4f_moments": "none"}, "notes_on_the_results": {"notes": ["The field's first k-mesh was too coarse, so HSE06's response is from a finer one.", "The numbers that follow are only as calculated, and are too unsure to count as results. The response to a field didn't converge with the k-points of our usual mesh, nor with those of a finer one.", "Electronic permittivity ε∞, with the ions held: 6.56 along a, 4.85 along b and 6.70 along c, with a mean of 6.04. Well below the gap and above the vibrations, the mean gives a refractive index of 2.458, and the birefringence is 0.387.", "Born charges in e, as means over directions: Rb +1.42 (principal values +1.13, +1.33 and +1.79), Tb +3.54 (principal values +1.73, +4.32 and +4.57), Cd +1.53 (principal values +0.80, +1.85 and +1.96), Te1 −2.20 (principal values −3.16, −2.22 and −1.23), Te2 −2.14 (principal values −2.66, −2.22 and −1.55).", "The remaining notes are on the crystal's structure and ground state.", "The ground state's band edges weren't searched for again with spin–orbit coupling, so its gap with that may be too wide."]}, "run_times": {"this_property": ["Our DFT code, HSE06 single point (12 atoms, 12 k-points): 67 s on 16 vCPUs (AMD EPYC).", "Our DFT code, HSE06 DFPT permittivity and Born charges with their ground state, 2 runs (12 atoms): 14 min (12 k-points) and 7.4 h (60 k-points) on 32 vCPUs (AMD EPYC).", "Our DFT code, r²SCAN DFPT permittivity and Born charges with their ground state (12 atoms, 12 k-points): 5.2 min on 4 vCPUs (AMD EPYC).", "Our DFT code, r²SCAN DFPT permittivity and Born charges with their ground state (12 atoms, 48 k-points, 256-point k-mesh for the field's response in a reduced basis): 1.9 min on one H100 GPU.", "Our DFT code, r²SCAN DFPT permittivity and Born charges with their ground state (12 atoms, 60 k-points): 4.5 min on 16 vCPUs (AMD EPYC).", "Together these used 247 vCPU-hours and 1.9 min of an H100."]}}